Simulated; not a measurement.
{"formula": "Ag5PSe4Br2", "space_group": "Amm2", "property": "refractive index and optical absorption", "method": {"name": "r²SCAN+rVV10 by independent particles, moved to HSE06's gap, without excitons, local fields, phonons or spin–orbit coupling", "program": "dft", "known_error": "In our tests on 54 crystals with direct gaps over 1.2 eV, it missed the refractive index measured below the gap by 3% on average, while Abbe numbers were about a quarter too high, and absorption near the edge was often only half the measured."}, "notes": ["Local fields, which are strong in a molecule or a molecular ion, would lower the index most along its bonds, and can halve the birefringence.", "The onsets share the error of HSE06's gap. In our tests on 80 compounds of Cu or Ag, HSE06 missed the measured gap by 0.35 eV on average, and was usually too narrow.", "The remaining notes are on the crystal's structure and ground state.", "r²SCAN+rVV10 puts Cu's and Ag's filled d levels too high, so such a compound's gap is typically 0.6 to 1.1 eV too narrow, and can close."], "caution": "Some of these results are doubtful; see the notes after them.", "structure": {"cell": {"a": 7.753, "b": 11.756, "c": 6.317}, "sites": [["Ag", "2a", 0, 0, 0], ["Ag", "8f", 0.279, 0.1998, 0.4494], ["P", "2b", 0.5, 0, 0.0541], ["Se", "4c", 0.265, 0, 0.2573], ["Se", "4e", 0.5, 0.1484, 0.8301], ["Br", "4d", 0, 0.1687, 0.7036]], "relaxed_in": "r²SCAN+rVV10", "starting_structure": "a calculated one, made by putting other elements into a structure from the Materials Project or the Crystallography Open Database and relaxing it with the learned potential PET-OMat"}, "values": {"refractive_index_at_long_wavelengths": 2.61, "electronic_permittivity": 6.8, "refractive_index_at_589_nm": 2.94, "refractive_index_at_589_nm_by_polarisation": {"along a": 2.89, "along b": 3.07, "along c": 2.86}, "birefringence_at_long_wavelengths": 0.045, "birefringence_at_589_nm": 0.205, "abbe_number": null, "onset_of_direct_absorption_at_1_per_μm_eV": 2.16, "onset_above_band_gap_eV": 0.31, "onset_of_direct_absorption_at_10_per_μm_eV": 2.8, "direct_absorption_at_589_nm_per_μm": 0.5, "efficiency_of_an_ideal_solar_cell_0.5_μm_thick_by_direct_absorption_percent": 16.1}, "ground_state": {"method": "r²SCAN+rVV10", "program": "dft", "energy_above_hull_meV_per_atom": 0, "magnetic_order": "none"}, "notes_on_the_results": {"notes": ["Every transition is moved up by 0.65 eV, which makes the least direct gap 1.97 eV, as in HSE06. The band gap in HSE06 is 1.85 eV, and without phonons nothing is absorbed between the two.", "The transition across r²SCAN+rVV10's least direct gap, at Γ, is forbidden or nearly so: its Kane energy 2|p|²/m is under 0.01 eV. The first transition at that point whose mean Kane energy is 1 eV or more lies 0.12 eV higher.", "Some polarisation reaches 1 per μm at 2.09 eV, and at 2.39 eV all of them do, a spread of 0.30 eV. By axis, it is first reached at 2.38 eV along a, 2.09 eV along b and 2.39 eV along c.", "Up to 9 eV, the mean ε₂, smoothed by 0.1 eV, has peaks of 8.7 at 4.2 eV, 6.4 at 5.9 eV and 6.6 at 8.3 eV.", "Light of 589 nm lies above the direct gap, so the index there is the real part of a complex one, which we haven't tested and which can change fast with the wavelength. The mean index rises by 0.3112 from 656 to 486 nm, for an Abbe number of 6.2, which doesn't count, since the crystal absorbs at or near those wavelengths.", "Sunlight (AM1.5G) offers 18.4 mA/cm² above the band gap of 1.85 eV, of which a film 500 nm thick on a mirror, with no reflection at its front, absorbs 11.4 by direct transitions. With only the radiative loss of a perfect absorber with that gap, a film's efficiency would be 16.1%."]}, "run_times": {"this_property": ["HSE06 single point with band energies (12 atoms, 90 k-points, bands at 7 k-points): 80 s on 16 vCPUs (Intel Xeon).", "r²SCAN+rVV10 single point with independent-particle optics (12 atoms, 72 k-points, 36-point k-mesh for the optics, 143 bands, k·p interpolation between the k-points): 68 s on 4 vCPUs (Intel Xeon).", "r²SCAN+rVV10 single point with independent-particle optics (12 atoms, 72 k-points, 1 k-point for the optics, 19 empty bands): 49 s on 4 vCPUs (Intel Xeon).", "Together these used 29 vCPU-minutes."]}}